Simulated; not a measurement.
{"material": "amorphous CaZrO₃ on 4H-SiC", "family": "amorphous insulators on GaN and silicon carbide", "design": {"channel": "4H-SiC", "host": "Zr", "guest": "Ca", "share": 0.5, "nitrogen": 0}, "what": "one periodic stack of amorphous CaZrO₃ and 4H-SiC(0001), with two interfaces", "formula": "Ca19Zr19C120H24O69Si120", "method": "Quenched from the melt with the learned potential PET-MAD, and partly relaxed in r²SCAN with the channel's inner planes held. The barriers use this stack's line-up, HSE06 edges for the channel, and dielectric-dependent PBE0 edges for the vibrating glass. The channel is two mirrored halves, whose backs are capped with hydrogen and face each other across a gap.", "check_against_measurements": {"summary": "Barriers for holes were compared with 18 photoemission values from three groups, mostly of simple oxides on GaN. A change of insulator within one group's values was 0.63 eV off, against 1.03 eV for predicting no change, but among the metal oxides alone it was hardly better than predicting no change. Barriers for electrons failed the same check (1.6 eV off, no better than no change), and oxynitrides, the interface's own dipole and the other properties are unchecked.", "properties": {"barrier for holes": {"bar": "missed, with an error in a change of 0.63 eV, where 0.5 was allowed and predicting no change gives 1.03", "least_change_taken_as_resolved": "0.65 eV"}}, "failed": {"barrier for electrons": "an error in a change of 1.63 eV, against a bar of 0.50 and 1.60 for predicting no change"}}, "known_limit": "Against 12 measured cases on GaN and SiC, ten of this method's conduction edges were within about 0.8 eV, as often high as low. MgO's was about 3 eV too low, and that of an oxide of Al and Ti 1.5 eV too high. So a change in the barrier for electrons between insulators was no better than predicting none.", "caveats": ["By our own rule, a cell is partly crystallised if its cations' strongest Bragg peak is over half a perfect crystal's. Glassy ones have 0.15 to 0.4 of it, and some lie between.", "The hybrid's gaps of these glasses can miss those of real films by about 2 eV either way. Silica's is 9.9 eV against a measured 8.9 (Afanas'ev and Stesmans, 2000), and MgO's barriers on GaN are 2.3 eV for holes and 0.1 for electrons, against a measured 1.2 and 2.8 (Supardan and colleagues, 2019)."], "quench_ps": 13.8, "partly_crystallised": false, "strongest_bragg_peak_of_the_cations": 0.259, "barriers_ev": {"electrons": -0.166, "holes": 2.881}, "r2scan_gap_at_one_k_point_ev": 2.37, "largest_force_left_ev_angstrom": 0.072, "structure_from_learned_potential": {"lattice_angstrom": [[9.228, 5.328, 0.0], [-9.228, 5.328, 0.0], [0.0, 0.0, 44.885]], "sites_fractional": [["Si", 0.0039, 0.5054, 0.6112], ["Si", 0.1655, 0.8368, 0.6113], ["Si", 0.0027, 0.0022, 0.6099], ["Si", 0.17, 0.3307, 0.611], ["Si", 0.3361, 0.6636, 0.611], ["Si", 0.3359, 0.1673, 0.6104], ["Si", 0.5023, 0.4996, 0.6111], ["Si", 0.6698, 0.8329, 0.6106], ["Si", 0.5011, 0.002, 0.6107], ["Si", 0.6718, 0.3375, 0.6108], ["Si", 0.8365, 0.6717, 0.6101], ["Si", 0.8342, 0.1677, 0.6097], ["C", 0.1712, 0.6698, 0.5973], ["C", 0.3355, 0.0013, 0.5966], ["C", 0.1692, 0.1665, 0.5961], ["C", 0.3347, 0.498, 0.5968], ["C", 0.5023, 0.8339, 0.5974], ["C", 0.5027, 0.3342, 0.5969], ["C", 0.6675, 0.6669, 0.5966], ["C", 0.8347, 0.0007, 0.5965], ["C", 0.6679, 0.1681, 0.5965], ["C", 0.837, 0.5042, 0.5966], ["C", 0.0006, 0.8361, 0.5958], ["C", 0.0032, 0.3353, 0.5975], ["Si", 0.1675, 0.6672, 0.555], ["Si", 0.3337, 0.0001, 0.5547], ["Si", 0.1671, 0.1666, 0.5543], ["Si", 0.3333, 0.4994, 0.5547], ["Si", 0.5001, 0.8334, 0.5548], ["Si", 0.5004, 0.3335, 0.5547], ["Si", 0.6666, 0.6666, 0.5545], ["Si", 0.8333, 0.9998, 0.5544], ["Si", 0.6665, 0.1669, 0.5545], ["Si", 0.834, 0.5009, 0.5547], ["Si", 0.0001, 0.8337, 0.5543], ["Si", 0.0008, 0.334, 0.5549], ["C", 0.1667, 0.5, 0.5405], ["C", 0.3333, 0.8333, 0.5405], ["C", 0.1667, 1.0, 0.5405], ["C", 0.3333, 0.3333, 0.5405], ["C", 0.5, 0.6667, 0.5405], ["C", 0.5, 0.1667, 0.5405], ["C", 0.6667, 0.5, 0.5405], ["C", 0.8333, 0.8333, 0.5405], ["C", 0.6667, 1.0, 0.5405], ["C", 0.8333, 0.3333, 0.5405], ["C", 0.0, 0.6667, 0.5405], ["C", 0.0, 0.1667, 0.5405], ["Si", 0.1667, 0.5, 0.4984], ["Si", 0.3333, 0.8333, 0.4984], ["Si", 0.1667, 1.0, 0.4984], ["Si", 0.3333, 0.3333, 0.4984], ["Si", 0.5, 0.6667, 0.4984], ["Si", 0.5, 0.1667, 0.4984], ["Si", 0.6667, 0.5, 0.4984], ["Si", 0.8333, 0.8333, 0.4984], ["Si", 0.6667, 1.0, 0.4984], ["Si", 0.8333, 0.3333, 0.4984], ["Si", 0.0, 0.6667, 0.4984], ["Si", 0.0, 0.1667, 0.4984], ["C", 0.1667, 0.6667, 0.4843], ["C", 0.3333, 0.0, 0.4843], ["C", 0.1667, 0.1667, 0.4843], ["C", 0.3333, 0.5, 0.4843], ["C", 0.5, 0.8333, 0.4843], ["C", 0.5, 0.3333, 0.4843], ["C", 0.6667, 0.6667, 0.4843], ["C", 0.8333, 0.0, 0.4843], ["C", 0.6667, 0.1667, 0.4843], ["C", 0.8333, 0.5, 0.4843], ["C", 0.0, 0.8333, 0.4843], ["C", 0.0, 0.3333, 0.4843], ["Si", 0.1667, 0.6667, 0.4422], ["Si", 0.3333, 0.0, 0.4422], ["Si", 0.1667, 0.1667, 0.4422], ["Si", 0.3333, 0.5, 0.4422], ["Si", 0.5, 0.8333, 0.4422], ["Si", 0.5, 0.3333, 0.4422], ["Si", 0.6667, 0.6667, 0.4422], ["Si", 0.8333, 0.0, 0.4422], ["Si", 0.6667, 0.1667, 0.4422], ["Si", 0.8333, 0.5, 0.4422], ["Si", 0.0, 0.8333, 0.4422], ["Si", 0.0, 0.3333, 0.4422], ["C", 1.0, 0.5, 0.4284], ["C", 0.1667, 0.8333, 0.4284], ["C", 0.0, 0.0, 0.4284], ["C", 0.1667, 0.3333, 0.4284], ["C", 0.3333, 0.6667, 0.4284], ["C", 0.3333, 0.1667, 0.4284], ["C", 0.5, 0.5, 0.4284], ["C", 0.6667, 0.8333, 0.4284], ["C", 0.5, 1.0, 0.4284], ["C", 0.6667, 0.3333, 0.4284], ["C", 0.8333, 0.6667, 0.4284], ["C", 0.8333, 0.1667, 0.4284], ["Si", 1.0, 0.5, 0.3862], ["Si", 0.1667, 0.8333, 0.3862], ["Si", 0.0, 0.0, 0.3862], ["Si", 0.1667, 0.3333, 0.3862], ["Si", 0.3333, 0.6667, 0.3862], ["Si", 0.3333, 0.1667, 0.3862], ["Si", 0.5, 0.5, 0.3862], ["Si", 0.6667, 0.8333, 0.3862], ["Si", 0.5, 1.0, 0.3862], ["Si", 0.6667, 0.3333, 0.3862], ["Si", 0.8333, 0.6667, 0.3862], ["Si", 0.8333, 0.1667, 0.3862], ["C", 0.1667, 0.6667, 0.3721], ["C", 0.3333, 0.0, 0.3721], ["C", 0.1667, 0.1667, 0.3721], ["C", 0.3333, 0.5, 0.3721], ["C", 0.5, 0.8333, 0.3721], ["C", 0.5, 0.3333, 0.3721], ["C", 0.6667, 0.6667, 0.3721], ["C", 0.8333, 0.0, 0.3721], ["C", 0.6667, 0.1667, 0.3721], ["C", 0.8333, 0.5, 0.3721], ["C", 0.0, 0.8333, 0.3721], ["C", 0.0, 0.3333, 0.3721], ["H", 0.1667, 0.6667, 0.3483], ["H", 0.3333, 0.0, 0.3483], ["H", 0.1667, 0.1667, 0.3483], ["H", 0.3333, 0.5, 0.3483], ["H", 0.5, 0.8333, 0.3483], ["H", 0.5, 0.3333, 0.3483], ["H", 0.6667, 0.6667, 0.3483], ["H", 0.8333, 0.0, 0.3483], ["H", 0.6667, 0.1667, 0.3483], ["H", 0.8333, 0.5, 0.3483], ["H", 0.0, 0.8333, 0.3483], ["H", 0.0, 0.3333, 0.3483], ["Si", 0.9974, 0.495, 0.9985], ["Si", 0.1634, 0.8325, 0.9991], ["Si", 0.9966, 0.9975, 1.0], ["Si", 0.165, 0.3327, 0.0013], ["Si", 0.3341, 0.669, 0.9988], ["Si", 0.3316, 0.1685, 0.0], ["Si", 0.4984, 0.5007, 0.9995], ["Si", 0.6665, 0.8324, 0.0009], ["Si", 0.499, 0.0043, 0.0012], ["Si", 0.6634, 0.3319, 0.0011], ["Si", 0.8311, 0.6635, 0.999], ["Si", 0.8286, 0.162, 0.9989], ["C", 0.1642, 0.6652, 0.0125], ["C", 0.3297, 0.0004, 0.0136], ["C", 0.1649, 0.1651, 0.0139], ["C", 0.3325, 0.5016, 0.0138], ["C", 0.4991, 0.8355, 0.0138], ["C", 0.497, 0.3334, 0.014], ["C", 0.6653, 0.6643, 0.0139], ["C", 0.8326, 0.9991, 0.0143], ["C", 0.6657, 0.1672, 0.0146], ["C", 0.8328, 0.498, 0.0134], ["C", 0.9975, 0.8312, 0.0136], ["C", 0.9971, 0.3307, 0.0136], ["Si", 0.166, 0.6662, 0.0553], ["Si", 0.3324, 0.0001, 0.056], ["Si", 0.1663, 0.1662, 0.0562], ["Si", 0.3335, 0.5008, 0.0559], ["Si", 0.4997, 0.8337, 0.056], ["Si", 0.4993, 0.3334, 0.0562], ["Si", 0.6665, 0.666, 0.0559], ["Si", 0.8335, 0.0001, 0.0561], ["Si", 0.6669, 0.1668, 0.0563], ["Si", 0.8337, 0.4998, 0.0558], ["Si", 0.9993, 0.8327, 0.0558], ["Si", 0.9992, 0.333, 0.0558], ["C", 0.1667, 0.5, 0.07], ["C", 0.3333, 0.8333, 0.07], ["C", 0.1667, 1.0, 0.07], ["C", 0.3333, 0.3333, 0.07], ["C", 0.5, 0.6667, 0.07], ["C", 0.5, 0.1667, 0.07], ["C", 0.6667, 0.5, 0.07], ["C", 0.8333, 0.8333, 0.07], ["C", 0.6667, 1.0, 0.07], ["C", 0.8333, 0.3333, 0.07], ["C", 0.0, 0.6667, 0.07], ["C", 0.0, 0.1667, 0.07], ["Si", 0.1667, 0.5, 0.1122], ["Si", 0.3333, 0.8333, 0.1122], ["Si", 0.1667, 1.0, 0.1122], ["Si", 0.3333, 0.3333, 0.1122], ["Si", 0.5, 0.6667, 0.1122], ["Si", 0.5, 0.1667, 0.1122], ["Si", 0.6667, 0.5, 0.1122], ["Si", 0.8333, 0.8333, 0.1122], ["Si", 0.6667, 1.0, 0.1122], ["Si", 0.8333, 0.3333, 0.1122], ["Si", 0.0, 0.6667, 0.1122], ["Si", 0.0, 0.1667, 0.1122], ["C", 0.1667, 0.6667, 0.1262], ["C", 0.3333, 0.0, 0.1262], ["C", 0.1667, 0.1667, 0.1262], ["C", 0.3333, 0.5, 0.1262], ["C", 0.5, 0.8333, 0.1262], ["C", 0.5, 0.3333, 0.1262], ["C", 0.6667, 0.6667, 0.1262], ["C", 0.8333, 0.0, 0.1262], ["C", 0.6667, 0.1667, 0.1262], ["C", 0.8333, 0.5, 0.1262], ["C", 0.0, 0.8333, 0.1262], ["C", 0.0, 0.3333, 0.1262], ["Si", 0.1667, 0.6667, 0.1683], ["Si", 0.3333, 0.0, 0.1683], ["Si", 0.1667, 0.1667, 0.1683], ["Si", 0.3333, 0.5, 0.1683], ["Si", 0.5, 0.8333, 0.1683], ["Si", 0.5, 0.3333, 0.1683], ["Si", 0.6667, 0.6667, 0.1683], ["Si", 0.8333, 0.0, 0.1683], ["Si", 0.6667, 0.1667, 0.1683], ["Si", 0.8333, 0.5, 0.1683], ["Si", 0.0, 0.8333, 0.1683], ["Si", 0.0, 0.3333, 0.1683], ["C", 1.0, 0.5, 0.1822], ["C", 0.1667, 0.8333, 0.1822], ["C", 0.0, 0.0, 0.1822], ["C", 0.1667, 0.3333, 0.1822], ["C", 0.3333, 0.6667, 0.1822], ["C", 0.3333, 0.1667, 0.1822], ["C", 0.5, 0.5, 0.1822], ["C", 0.6667, 0.8333, 0.1822], ["C", 0.5, 1.0, 0.1822], ["C", 0.6667, 0.3333, 0.1822], ["C", 0.8333, 0.6667, 0.1822], ["C", 0.8333, 0.1667, 0.1822], ["Si", 1.0, 0.5, 0.2244], ["Si", 0.1667, 0.8333, 0.2244], ["Si", 0.0, 0.0, 0.2244], ["Si", 0.1667, 0.3333, 0.2244], ["Si", 0.3333, 0.6667, 0.2244], ["Si", 0.3333, 0.1667, 0.2244], ["Si", 0.5, 0.5, 0.2244], ["Si", 0.6667, 0.8333, 0.2244], ["Si", 0.5, 1.0, 0.2244], ["Si", 0.6667, 0.3333, 0.2244], ["Si", 0.8333, 0.6667, 0.2244], ["Si", 0.8333, 0.1667, 0.2244], ["C", 0.1667, 0.6667, 0.2384], ["C", 0.3333, 0.0, 0.2384], ["C", 0.1667, 0.1667, 0.2384], ["C", 0.3333, 0.5, 0.2384], ["C", 0.5, 0.8333, 0.2384], ["C", 0.5, 0.3333, 0.2384], ["C", 0.6667, 0.6667, 0.2384], ["C", 0.8333, 0.0, 0.2384], ["C", 0.6667, 0.1667, 0.2384], ["C", 0.8333, 0.5, 0.2384], ["C", 0.0, 0.8333, 0.2384], ["C", 0.0, 0.3333, 0.2384], ["H", 0.1667, 0.6667, 0.2623], ["H", 0.3333, 0.0, 0.2623], ["H", 0.1667, 0.1667, 0.2623], ["H", 0.3333, 0.5, 0.2623], ["H", 0.5, 0.8333, 0.2623], ["H", 0.5, 0.3333, 0.2623], ["H", 0.6667, 0.6667, 0.2623], ["H", 0.8333, 0.0, 0.2623], ["H", 0.6667, 0.1667, 0.2623], ["H", 0.8333, 0.5, 0.2623], ["H", 0.0, 0.8333, 0.2623], ["H", 0.0, 0.3333, 0.2623], ["O", 0.0015, 0.992, 0.9632], ["O", 0.3383, 0.0098, 0.9123], ["Ca", 0.5996, 0.7648, 0.861], ["O", 0.8004, 0.0068, 0.8424], ["O", 0.5761, 0.7772, 0.8101], ["O", 0.4313, 0.52, 0.8602], ["Zr", 0.07, 0.673, 0.7394], ["O", 0.7168, 0.6589, 0.8857], ["Zr", 0.5147, 0.1739, 0.9342], ["O", 0.1701, 0.3131, 0.6476], ["O", 0.8171, 0.9824, 0.7002], ["O", 0.9405, 0.2429, 0.7606], ["O", 0.5652, 0.0892, 0.8471], ["Zr", 0.8814, 0.8447, 0.679], ["O", 0.0907, 0.9032, 0.8544], ["O", 0.4225, 0.2277, 0.7726], ["O", 0.505, 0.0054, 0.6479], ["Zr", 0.1831, 0.1593, 0.6776], ["O", 0.5332, 0.0329, 0.7705], ["O", 0.6875, 0.2241, 0.9074], ["O", 0.3419, 0.6805, 0.9625], ["O", 0.344, 0.1964, 0.7101], ["O", 0.6477, 0.3246, 0.9645], ["Zr", 0.2594, 0.2057, 0.8041], ["Ca", 0.3636, 0.5828, 0.796], ["O", 0.0678, 0.9794, 0.7013], ["O", 0.2533, 0.8037, 0.7206], ["O", 0.9933, 0.6022, 0.8987], ["O", 0.1763, 0.1768, 0.911], ["O", 0.2579, 0.3499, 0.7712], ["Zr", 0.5669, 0.444, 0.8697], ["O", 0.6339, 0.4232, 0.7212], ["Zr", 0.929, 0.6896, 0.8694], ["Ca", 0.3286, 0.0716, 0.8643], ["Zr", 0.7846, 0.8997, 0.8037], ["O", 0.498, 0.023, 0.9644], ["O", 0.9905, 0.8693, 0.9057], ["Zr", 0.7328, 0.1188, 0.8739], ["O", 0.0058, 0.0091, 0.647], ["Ca", 0.7906, 0.7929, 0.9323], ["Zr", 0.4348, 0.3734, 0.7391], ["O", 0.1594, 0.5687, 0.7676], ["O", 0.0165, 0.6596, 0.8274], ["O", 0.1179, 0.8463, 0.7662], ["Zr", 0.7469, 0.6451, 0.7399], ["O", 0.5677, 0.5459, 0.7675], ["Zr", 0.4864, 0.6305, 0.6791], ["Zr", 0.1481, 0.9915, 0.9339], ["Zr", 0.1155, 0.3902, 0.7418], ["O", 0.8413, 0.6883, 0.6467], ["Zr", 0.324, 0.3652, 0.9347], ["O", 0.0041, 0.5098, 0.6474], ["O", 0.7312, 0.3138, 0.7965], ["O", 0.7784, 0.8521, 0.7582], ["Ca", 0.608, 0.9173, 0.7392], ["O", 0.5035, 0.5051, 0.6475], ["O", 0.8285, 0.6554, 0.9627], ["O", 0.3472, 0.6547, 0.6477], ["O", 0.4847, 0.4908, 0.9628], ["Ca", 0.7583, 0.3024, 0.745], ["O", 0.9942, 0.4627, 0.7166], ["O", 0.8422, 0.7664, 0.8196], ["O", 0.6811, 0.6901, 0.6997], ["O", 0.8196, 0.1537, 0.9632], ["O", 0.1045, 0.2534, 0.7082], ["Ca", 0.9836, 0.0518, 0.7403], ["O", 0.3723, 0.499, 0.7141], ["Ca", 0.9839, 0.4563, 0.8067], ["O", 0.1692, 0.3279, 0.9646], ["O", 0.8269, 0.1604, 0.6464], ["Ca", 0.0067, 0.3389, 0.6733], ["Ca", 0.5269, 0.8668, 0.939], ["O", 0.66, 0.936, 0.8962], ["Zr", 0.1958, 0.3903, 0.8662], ["O", 0.2936, 0.0309, 0.813], ["Ca", 0.5188, 0.2098, 0.6788], ["Ca", 0.1679, 0.6597, 0.9334], ["Zr", 0.6753, 0.0076, 0.6748], ["Ca", 0.9859, 0.284, 0.9327], ["O", 0.5088, 0.822, 0.695], ["O", 0.6798, 0.3443, 0.6468], ["O", 0.3325, 0.1752, 0.9617], ["Zr", 0.537, 0.1514, 0.8052], ["O", 0.1793, 0.4787, 0.8304], ["O", 0.0497, 0.0424, 0.7954], ["O", 0.9637, 0.247, 0.879], ["O", 0.1575, 0.846, 0.6465], ["O", 0.2045, 0.2212, 0.8474], ["Ca", 0.3291, 0.0108, 0.7447], ["Ca", 0.8384, 0.5191, 0.6766], ["O", 0.6666, 0.8287, 0.965], ["O", 0.6509, 0.128, 0.7068], ["Ca", 0.0013, 0.0435, 0.8717], ["O", 0.4812, 0.3086, 0.8311], ["O", 0.4855, 0.3318, 0.9079], ["Zr", 0.0744, 0.853, 0.8097], ["O", 0.3335, 0.1687, 0.6472], ["O", 0.2404, 0.4694, 0.9095], ["O", 0.9245, 0.7037, 0.7105], ["O", 0.6771, 0.8338, 0.6478], ["Ca", 0.8146, 0.4826, 0.9334], ["O", 0.7584, 0.4865, 0.8538], ["Ca", 0.2994, 0.8071, 0.6733], ["O", 0.8621, 0.5739, 0.7642], ["O", 0.1643, 0.8408, 0.9621], ["O", 0.9944, 0.4849, 0.9613], ["Ca", 0.7096, 0.5122, 0.805]]}, "structure_after_r2scan": {"lattice_angstrom": [[9.228, 5.328, 0.0], [-9.228, 5.328, 0.0], [0.0, 0.0, 44.885]], "sites_fractional": [["Si", 0.0039, 0.505, 0.6113], ["Si", 0.1649, 0.8361, 0.6114], ["Si", 0.0025, 0.0018, 0.6098], ["Si", 0.1696, 0.3303, 0.6109], ["Si", 0.3357, 0.6627, 0.611], ["Si", 0.3357, 0.1669, 0.6103], ["Si", 0.5021, 0.4991, 0.611], ["Si", 0.6692, 0.8325, 0.6107], ["Si", 0.5006, 0.0015, 0.6107], ["Si", 0.6715, 0.337, 0.6108], ["Si", 0.8361, 0.6715, 0.6101], ["Si", 0.8331, 0.1667, 0.6098], ["C", 0.171, 0.6693, 0.5974], ["C", 0.3349, 0.0007, 0.5968], ["C", 0.169, 0.1661, 0.5962], ["C", 0.3345, 0.4975, 0.5968], ["C", 0.5019, 0.8336, 0.5976], ["C", 0.5025, 0.3338, 0.597], ["C", 0.6672, 0.6666, 0.5967], ["C", 0.8344, 0.0003, 0.5967], ["C", 0.6675, 0.1678, 0.5966], ["C", 0.8368, 0.504, 0.5968], ["C", 0.0005, 0.8357, 0.5959], ["C", 0.0024, 0.3345, 0.5977], ["Si", 0.1675, 0.6672, 0.555], ["Si", 0.3336, 0.0, 0.5547], ["Si", 0.1671, 0.1664, 0.5543], ["Si", 0.3332, 0.4992, 0.5547], ["Si", 0.5001, 0.8333, 0.5549], ["Si", 0.5004, 0.3334, 0.5547], ["Si", 0.6666, 0.6665, 0.5545], ["Si", 0.8333, 0.9996, 0.5545], ["Si", 0.6664, 0.1668, 0.5546], ["Si", 0.834, 0.5009, 0.5547], ["Si", 0.0001, 0.8337, 0.5543], ["Si", 0.0006, 0.3337, 0.5549], ["C", 0.1667, 0.5, 0.5405], ["C", 0.3333, 0.8333, 0.5405], ["C", 0.1667, 1.0, 0.5405], ["C", 0.3333, 0.3333, 0.5405], ["C", 0.5, 0.6667, 0.5405], ["C", 0.5, 0.1667, 0.5405], ["C", 0.6667, 0.5, 0.5405], ["C", 0.8333, 0.8333, 0.5405], ["C", 0.6667, 1.0, 0.5405], ["C", 0.8333, 0.3333, 0.5405], ["C", 0.0, 0.6667, 0.5405], ["C", 0.0, 0.1667, 0.5405], ["Si", 0.1667, 0.5, 0.4984], ["Si", 0.3333, 0.8333, 0.4984], ["Si", 0.1667, 1.0, 0.4984], ["Si", 0.3333, 0.3333, 0.4984], ["Si", 0.5, 0.6667, 0.4984], ["Si", 0.5, 0.1667, 0.4984], ["Si", 0.6667, 0.5, 0.4984], ["Si", 0.8333, 0.8333, 0.4984], ["Si", 0.6667, 1.0, 0.4984], ["Si", 0.8333, 0.3333, 0.4984], ["Si", 0.0, 0.6667, 0.4984], ["Si", 0.0, 0.1667, 0.4984], ["C", 0.1667, 0.6667, 0.4843], ["C", 0.3333, 0.0, 0.4843], ["C", 0.1667, 0.1667, 0.4843], ["C", 0.3333, 0.5, 0.4843], ["C", 0.5, 0.8333, 0.4843], ["C", 0.5, 0.3333, 0.4843], ["C", 0.6667, 0.6667, 0.4843], ["C", 0.8333, 0.0, 0.4843], ["C", 0.6667, 0.1667, 0.4843], ["C", 0.8333, 0.5, 0.4843], ["C", 0.0, 0.8333, 0.4843], ["C", 0.0, 0.3333, 0.4843], ["Si", 0.1667, 0.6667, 0.4422], ["Si", 0.3333, 0.0, 0.4422], ["Si", 0.1667, 0.1667, 0.4422], ["Si", 0.3333, 0.5, 0.4422], ["Si", 0.5, 0.8333, 0.4422], ["Si", 0.5, 0.3333, 0.4422], ["Si", 0.6667, 0.6667, 0.4422], ["Si", 0.8333, 0.0, 0.4422], ["Si", 0.6667, 0.1667, 0.4422], ["Si", 0.8333, 0.5, 0.4422], ["Si", 0.0, 0.8333, 0.4422], ["Si", 0.0, 0.3333, 0.4422], ["C", 1.0, 0.5, 0.4284], ["C", 0.1667, 0.8333, 0.4284], ["C", 0.0, 0.0, 0.4284], ["C", 0.1667, 0.3333, 0.4284], ["C", 0.3333, 0.6667, 0.4284], ["C", 0.3333, 0.1667, 0.4284], ["C", 0.5, 0.5, 0.4284], ["C", 0.6667, 0.8333, 0.4284], ["C", 0.5, 1.0, 0.4284], ["C", 0.6667, 0.3333, 0.4284], ["C", 0.8333, 0.6667, 0.4284], ["C", 0.8333, 0.1667, 0.4284], ["Si", 1.0, 0.5, 0.3862], ["Si", 0.1667, 0.8333, 0.3862], ["Si", 0.0, 0.0, 0.3862], ["Si", 0.1667, 0.3333, 0.3862], ["Si", 0.3333, 0.6667, 0.3862], ["Si", 0.3333, 0.1667, 0.3862], ["Si", 0.5, 0.5, 0.3862], ["Si", 0.6667, 0.8333, 0.3862], ["Si", 0.5, 1.0, 0.3862], ["Si", 0.6667, 0.3333, 0.3862], ["Si", 0.8333, 0.6667, 0.3862], ["Si", 0.8333, 0.1667, 0.3862], ["C", 0.1667, 0.6667, 0.3721], ["C", 0.3333, 0.0, 0.3721], ["C", 0.1667, 0.1667, 0.3721], ["C", 0.3333, 0.5, 0.3721], ["C", 0.5, 0.8333, 0.3721], ["C", 0.5, 0.3333, 0.3721], ["C", 0.6667, 0.6667, 0.3721], ["C", 0.8333, 0.0, 0.3721], ["C", 0.6667, 0.1667, 0.3721], ["C", 0.8333, 0.5, 0.3721], ["C", 0.0, 0.8333, 0.3721], ["C", 0.0, 0.3333, 0.3721], ["H", 0.1667, 0.6667, 0.3483], ["H", 0.3333, 0.0, 0.3483], ["H", 0.1667, 0.1667, 0.3483], ["H", 0.3333, 0.5, 0.3483], ["H", 0.5, 0.8333, 0.3483], ["H", 0.5, 0.3333, 0.3483], ["H", 0.6667, 0.6667, 0.3483], ["H", 0.8333, 0.0, 0.3483], ["H", 0.6667, 0.1667, 0.3483], ["H", 0.8333, 0.5, 0.3483], ["H", 0.0, 0.8333, 0.3483], ["H", 0.0, 0.3333, 0.3483], ["Si", 0.9968, 0.4945, 0.9986], ["Si", 0.1627, 0.8323, 0.9993], ["Si", 0.9959, 0.997, 0.0001], ["Si", 0.1648, 0.3325, 0.0013], ["Si", 0.3335, 0.6687, 0.9988], ["Si", 0.3312, 0.1679, 0.0001], ["Si", 0.4976, 0.5001, 0.9996], ["Si", 0.666, 0.8322, 0.0008], ["Si", 0.4987, 0.0036, 0.0012], ["Si", 0.6624, 0.331, 0.0011], ["Si", 0.8305, 0.6631, 0.9992], ["Si", 0.8283, 0.1617, 0.9991], ["C", 0.1638, 0.665, 0.0125], ["C", 0.3296, 1.0, 0.0136], ["C", 0.1644, 0.1649, 0.0138], ["C", 0.332, 0.5013, 0.0137], ["C", 0.4988, 0.8352, 0.0137], ["C", 0.4967, 0.3331, 0.014], ["C", 0.6647, 0.6642, 0.0138], ["C", 0.832, 0.9985, 0.0143], ["C", 0.6652, 0.1668, 0.0146], ["C", 0.8319, 0.4973, 0.0133], ["C", 0.9969, 0.8308, 0.0137], ["C", 0.9971, 0.3305, 0.0136], ["Si", 0.1658, 0.666, 0.0554], ["Si", 0.3324, 0.0, 0.056], ["Si", 0.1662, 0.166, 0.0561], ["Si", 0.3333, 0.5007, 0.0559], ["Si", 0.4997, 0.8337, 0.0559], ["Si", 0.4991, 0.3333, 0.0561], ["Si", 0.6663, 0.6659, 0.0559], ["Si", 0.8333, 0.9999, 0.056], ["Si", 0.6668, 0.1666, 0.0563], ["Si", 0.8334, 0.4996, 0.0557], ["Si", 0.9991, 0.8326, 0.0558], ["Si", 0.9992, 0.3328, 0.0558], ["C", 0.1667, 0.5, 0.07], ["C", 0.3333, 0.8333, 0.07], ["C", 0.1667, 1.0, 0.07], ["C", 0.3333, 0.3333, 0.07], ["C", 0.5, 0.6667, 0.07], ["C", 0.5, 0.1667, 0.07], ["C", 0.6667, 0.5, 0.07], ["C", 0.8333, 0.8333, 0.07], ["C", 0.6667, 1.0, 0.07], ["C", 0.8333, 0.3333, 0.07], ["C", 0.0, 0.6667, 0.07], ["C", 0.0, 0.1667, 0.07], ["Si", 0.1667, 0.5, 0.1122], ["Si", 0.3333, 0.8333, 0.1122], ["Si", 0.1667, 1.0, 0.1122], ["Si", 0.3333, 0.3333, 0.1122], ["Si", 0.5, 0.6667, 0.1122], ["Si", 0.5, 0.1667, 0.1122], ["Si", 0.6667, 0.5, 0.1122], ["Si", 0.8333, 0.8333, 0.1122], ["Si", 0.6667, 1.0, 0.1122], ["Si", 0.8333, 0.3333, 0.1122], ["Si", 0.0, 0.6667, 0.1122], ["Si", 0.0, 0.1667, 0.1122], ["C", 0.1667, 0.6667, 0.1262], ["C", 0.3333, 0.0, 0.1262], ["C", 0.1667, 0.1667, 0.1262], ["C", 0.3333, 0.5, 0.1262], ["C", 0.5, 0.8333, 0.1262], ["C", 0.5, 0.3333, 0.1262], ["C", 0.6667, 0.6667, 0.1262], ["C", 0.8333, 0.0, 0.1262], ["C", 0.6667, 0.1667, 0.1262], ["C", 0.8333, 0.5, 0.1262], ["C", 0.0, 0.8333, 0.1262], ["C", 0.0, 0.3333, 0.1262], ["Si", 0.1667, 0.6667, 0.1683], ["Si", 0.3333, 0.0, 0.1683], ["Si", 0.1667, 0.1667, 0.1683], ["Si", 0.3333, 0.5, 0.1683], ["Si", 0.5, 0.8333, 0.1683], ["Si", 0.5, 0.3333, 0.1683], ["Si", 0.6667, 0.6667, 0.1683], ["Si", 0.8333, 0.0, 0.1683], ["Si", 0.6667, 0.1667, 0.1683], ["Si", 0.8333, 0.5, 0.1683], ["Si", 0.0, 0.8333, 0.1683], ["Si", 0.0, 0.3333, 0.1683], ["C", 1.0, 0.5, 0.1822], ["C", 0.1667, 0.8333, 0.1822], ["C", 0.0, 0.0, 0.1822], ["C", 0.1667, 0.3333, 0.1822], ["C", 0.3333, 0.6667, 0.1822], ["C", 0.3333, 0.1667, 0.1822], ["C", 0.5, 0.5, 0.1822], ["C", 0.6667, 0.8333, 0.1822], ["C", 0.5, 1.0, 0.1822], ["C", 0.6667, 0.3333, 0.1822], ["C", 0.8333, 0.6667, 0.1822], ["C", 0.8333, 0.1667, 0.1822], ["Si", 1.0, 0.5, 0.2244], ["Si", 0.1667, 0.8333, 0.2244], ["Si", 0.0, 0.0, 0.2244], ["Si", 0.1667, 0.3333, 0.2244], ["Si", 0.3333, 0.6667, 0.2244], ["Si", 0.3333, 0.1667, 0.2244], ["Si", 0.5, 0.5, 0.2244], ["Si", 0.6667, 0.8333, 0.2244], ["Si", 0.5, 1.0, 0.2244], ["Si", 0.6667, 0.3333, 0.2244], ["Si", 0.8333, 0.6667, 0.2244], ["Si", 0.8333, 0.1667, 0.2244], ["C", 0.1667, 0.6667, 0.2384], ["C", 0.3333, 0.0, 0.2384], ["C", 0.1667, 0.1667, 0.2384], ["C", 0.3333, 0.5, 0.2384], ["C", 0.5, 0.8333, 0.2384], ["C", 0.5, 0.3333, 0.2384], ["C", 0.6667, 0.6667, 0.2384], ["C", 0.8333, 0.0, 0.2384], ["C", 0.6667, 0.1667, 0.2384], ["C", 0.8333, 0.5, 0.2384], ["C", 0.0, 0.8333, 0.2384], ["C", 0.0, 0.3333, 0.2384], ["H", 0.1667, 0.6667, 0.2623], ["H", 0.3333, 0.0, 0.2623], ["H", 0.1667, 0.1667, 0.2623], ["H", 0.3333, 0.5, 0.2623], ["H", 0.5, 0.8333, 0.2623], ["H", 0.5, 0.3333, 0.2623], ["H", 0.6667, 0.6667, 0.2623], ["H", 0.8333, 0.0, 0.2623], ["H", 0.6667, 0.1667, 0.2623], ["H", 0.8333, 0.5, 0.2623], ["H", 0.0, 0.8333, 0.2623], ["H", 0.0, 0.3333, 0.2623], ["O", 0.9999, 0.9913, 0.9633], ["O", 0.3355, 0.0071, 0.9123], ["Ca", 0.6024, 0.7682, 0.86], ["O", 0.802, 0.0097, 0.8424], ["O", 0.5783, 0.785, 0.8089], ["O", 0.4317, 0.5242, 0.8567], ["Zr", 0.0726, 0.6739, 0.7392], ["O", 0.7116, 0.657, 0.886], ["Zr", 0.5124, 0.1717, 0.9344], ["O", 0.1695, 0.3129, 0.6477], ["O", 0.8172, 0.9825, 0.7002], ["O", 0.948, 0.2513, 0.7608], ["O", 0.5621, 0.0855, 0.8468], ["Zr", 0.8831, 0.8454, 0.6789], ["O", 0.0919, 0.8999, 0.8546], ["O", 0.4206, 0.2247, 0.7725], ["O", 0.5038, 0.004, 0.6481], ["Zr", 0.1832, 0.1599, 0.677], ["O", 0.5327, 0.0329, 0.7702], ["O", 0.6842, 0.2218, 0.9073], ["O", 0.3406, 0.6807, 0.9625], ["O", 0.3454, 0.1987, 0.7101], ["O", 0.646, 0.3227, 0.9645], ["Zr", 0.2601, 0.2046, 0.8042], ["Ca", 0.3663, 0.5826, 0.7983], ["O", 0.0684, 0.9813, 0.7017], ["O", 0.2554, 0.8052, 0.7203], ["O", 0.99, 0.6008, 0.8985], ["O", 0.1719, 0.175, 0.9117], ["O", 0.2605, 0.3509, 0.7718], ["Zr", 0.562, 0.4445, 0.869], ["O", 0.636, 0.4229, 0.7216], ["Zr", 0.9251, 0.6873, 0.8692], ["Ca", 0.3308, 0.0712, 0.8643], ["Zr", 0.7884, 0.9041, 0.8034], ["O", 0.4972, 0.021, 0.9643], ["O", 0.988, 0.8686, 0.9058], ["Zr", 0.732, 0.1197, 0.8735], ["O", 0.0059, 0.0093, 0.6471], ["Ca", 0.7883, 0.7902, 0.9326], ["Zr", 0.4367, 0.3737, 0.7394], ["O", 0.1653, 0.5729, 0.7674], ["O", 0.0063, 0.6549, 0.8265], ["O", 0.1223, 0.846, 0.7666], ["Zr", 0.7486, 0.6446, 0.7397], ["O", 0.5723, 0.5454, 0.768], ["Zr", 0.4872, 0.6296, 0.6787], ["Zr", 0.1458, 0.9897, 0.9342], ["Zr", 0.1232, 0.3965, 0.7412], ["O", 0.8408, 0.6885, 0.6468], ["Zr", 0.3246, 0.365, 0.9348], ["O", 0.0055, 0.5099, 0.6476], ["O", 0.7309, 0.3113, 0.7965], ["O", 0.781, 0.8518, 0.7582], ["Ca", 0.5974, 0.9048, 0.7399], ["O", 0.5036, 0.5036, 0.6476], ["O", 0.8278, 0.6541, 0.9629], ["O", 0.3466, 0.6526, 0.6478], ["O", 0.4845, 0.4901, 0.9628], ["Ca", 0.7595, 0.2999, 0.7447], ["O", 0.9995, 0.4658, 0.7163], ["O", 0.8384, 0.7672, 0.8205], ["O", 0.682, 0.6897, 0.6998], ["O", 0.8198, 0.1539, 0.9635], ["O", 0.1062, 0.2556, 0.708], ["Ca", 0.9807, 0.0554, 0.7397], ["O", 0.3745, 0.5013, 0.7149], ["Ca", 0.9854, 0.4567, 0.8047], ["O", 0.1699, 0.3292, 0.9645], ["O", 0.8245, 0.1584, 0.6467], ["Ca", 0.0052, 0.3373, 0.6729], ["Ca", 0.526, 0.8656, 0.9385], ["O", 0.6603, 0.937, 0.8958], ["Zr", 0.1908, 0.3908, 0.866], ["O", 0.2916, 0.028, 0.8131], ["Ca", 0.5189, 0.2092, 0.6784], ["Ca", 0.1655, 0.6597, 0.9337], ["Zr", 0.673, 0.0055, 0.6749], ["Ca", 0.9855, 0.2809, 0.9331], ["O", 0.5066, 0.8189, 0.6952], ["O", 0.6803, 0.3441, 0.647], ["O", 0.3314, 0.1738, 0.9617], ["Zr", 0.5352, 0.1493, 0.8048], ["O", 0.1749, 0.4855, 0.8314], ["O", 0.0482, 0.0404, 0.7957], ["O", 0.9637, 0.2487, 0.8794], ["O", 0.1558, 0.8438, 0.6468], ["O", 0.2005, 0.2233, 0.847], ["Ca", 0.3291, 0.0117, 0.7437], ["Ca", 0.8396, 0.52, 0.6759], ["O", 0.6653, 0.8286, 0.9649], ["O", 0.6486, 0.1261, 0.707], ["Ca", 0.0022, 0.0436, 0.8718], ["O", 0.4755, 0.3026, 0.8311], ["O", 0.4818, 0.3311, 0.9074], ["Zr", 0.0725, 0.8526, 0.8096], ["O", 0.3336, 0.1681, 0.6473], ["O", 0.2477, 0.4726, 0.9087], ["O", 0.9264, 0.7039, 0.7104], ["O", 0.6752, 0.8324, 0.6481], ["Ca", 0.8131, 0.4807, 0.9338], ["O", 0.7527, 0.4844, 0.854], ["Ca", 0.2974, 0.8038, 0.6728], ["O", 0.8661, 0.5745, 0.7642], ["O", 0.1623, 0.8399, 0.9623], ["O", 0.9939, 0.4843, 0.9614], ["Ca", 0.716, 0.5142, 0.8051]]}, "definitions": "The barrier for holes is the channel's valence edge less the insulator's, and that for electrons is the insulator's conduction edge less the channel's. By our own rule, the glass's valence edge passes over one filled level for every 20 anions, which in oxides usually puts it 0.2 to 0.7 eV under the highest, and with nitrogen can put it further. Its conduction edge passes over up to as many empty levels that are spread over fewer than ten atoms.", "run_times": ["r²SCAN and HSE06 on the channel's crystal (8 atoms): 8 s on 16 vCPUs (Intel Xeon).", "melt, quench and vibrations of the glass with PET-MAD, 6 runs (105 atoms): 1,659 to 1,747 s each on 4 vCPUs (AMD EPYC).", "r²SCAN relaxation of the glass in the DFT code, 6 runs (105 atoms): 138 to 1,186 s each on 16 vCPUs (AMD EPYC, Intel Xeon).", "levels of the glass in the DFT code, once with HSE06 and twice with dielectric-dependent PBE0, 6 runs (105 atoms): 215 to 471 s each on 16 vCPUs (AMD EPYC, Intel Xeon).", "melt and quench of the insulator on the channel with PET-MAD, 10 runs (275 atoms): 671 to 1,191 s each on 16 vCPUs (AMD EPYC, Intel Xeon).", "r²SCAN relaxation of the stack in the DFT code, 10 runs (371 atoms): 197 to 833 s each on 16 vCPUs (AMD EPYC, Intel Xeon)."]}